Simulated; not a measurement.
{"material": "amorphous SiO₂/largely crystalline HfO₂ with an oxide layer of 50% Rb and 50% Tb", "family": "dipole layers between amorphous silica and largely crystalline hafnia", "design": {"dopant": "Rb", "codopant": "Tb", "share": 50}, "added_cations_1e14_per_cm2": {"Rb": 3.63, "Tb": 3.63}, "method": "Learned potentials made this structure. NEP89 quenched the two films, and PET-MAD relaxed them, and then, with every mass set to 25 u, melted the middle of the stack at 5000 K, held it at 3200 K for 4.5 ps, cooled it to 1400 K in 9 ps and then to 100 K, and relaxed it. r²SCAN in our DFT code at 500 eV (PAW, Γ point, dipole correction) then relaxed it for up to 12 steps, towards 0.12 eV/Å. Atoms tagged 0 stayed where the potentials put them, and those tagged 2 moved as one body. The undoped stacks' and crystalline oxides' values were calculated beforehand in our DFT code, with the same PAW files. A threshold shift is the vacuum step of a blank, which is the same stack with a layer of HfO₂, less this stack's. The learned potential is poor for open 4f shells, so it melted Y in place of Tb, and only the DFT relaxation tells the two apart. There Tb is trivalent, with its 4f electrons held in the core, so their levels are left out of the gap.", "check_against_measurements": "This method missed its check: for six elements, differences between mean shifts were 0.32 V off, where 0.25 was allowed and predicting no change gives 0.44. That supports a large change's direction, and not its size. The other quantities are unchecked. No measured shift was compared for Rb. No measured shift was compared for Tb.", "limits": "There is no silicon channel, gate metal or fixed charge, and the layer was put at the interface by hand. The potentials have no explicit long-range electrostatics. PET-MAD's energies favour large dipoles more than r²SCAN's do, so it probably exaggerates differences between layers. The slab's free faces can set its gap. The melt's height is fixed by an assumed volume for each oxide, which the added thickness mostly repeats.", "note": "This is one small glass. Its step scatters from glass to glass by 0.6 to 1.2 V, depending on the layer, so only the mean of many is a prediction. A state's shares are as our DFT code divides it among the atoms, and another division would give other shares.", "caution": "Some of these results are doubtful; see the notes after them.", "zero_of_the_shifts": "The blank only adds HfO₂ to HfO₂, which should shift nothing, yet its vacuum step lies 0.26 ± 0.05 V from that of the stack with no layer, for an unknown cause. So the zero of these shifts is unsure by about that much, and those from the blank were mostly more negative than the measured ones.", "threshold_shift_of_all_cells_V": {"mean": -1.155, "standard_error": 0.095, "cells": 125, "mean_from_the_stack_with_no_layer": -0.887}, "r2SCAN": {"vacuum_step_hafnia_less_silica_eV": -0.156, "slab_gap_eV": 4.282, "highest_filled_state_shares": {"O": 0.95, "Si": 0.01, "Hf": 0.03, "Tb": 0.01, "Rb": 0.01}, "lowest_empty_state_shares": {"O": 0.66, "Si": 0.18, "Hf": 0.02, "Tb": 0.01, "Rb": 0.13}, "threshold_shift_V": -1.209, "largest_force_left_eV_per_angstrom": 0.115, "dopants": {"Rb": {"effective_coordination_number": 5.39, "oxygen_bond_angstrom": 2.947, "share_of_its_oxygens_on_Si": 0.55, "share_of_its_oxygens_on_Hf": 0.45}, "Tb": {"effective_coordination_number": 5.83, "oxygen_bond_angstrom": 2.319, "share_of_its_oxygens_on_Si": 0.41, "share_of_its_oxygens_on_Hf": 0.59}}, "Si_O_Si_bridges": 45, "oxygens_on_one_Si": 6, "O_O_bonds": 0}, "structure_from_the_learned_potentials": {"cell_angstrom": [10.5, 10.5, 29.0], "elements": "O O O O O Si Si O Si Si Si Si O O O O O O Si O O O Si O Si Si O Si Si O O O O O O Si O O O O Si O O O O Si Si Si O O O Si Si Si O O O O O O O Si O O O Si O O Si Si O O Hf O O O Hf Hf O O O O Hf O O Hf O O Hf O Hf O O O Hf O O O O O Hf Hf O O O O O O O Hf O O O O O O O Hf Hf Hf Hf O O O O O Hf O O Hf Hf O O Hf Hf O O Hf Hf O Hf Hf O O O Tb Rb O Rb O Tb O O Tb Tb Rb O O O Rb", "tags": "0001110111010010110000111011001110100011000101001010110000100111100011111221121121211121112222111222211222222112111211222111222222121121121112211111111111111111", "positions_angstrom": [[0.65, 7.372, 8.53], [7.923, 1.244, 8.759], [8.606, 9.774, 5.746], [1.636, 5.495, 13.888], [2.912, 9.73, 10.735], [8.075, 6.48, 9.803], [7.054, 9.508, 6.188], [6.846, 6.08, 10.805], [8.262, 2.786, 9.07], [6.184, 4.563, 10.695], [3.577, 5.791, 7.121], [3.376, 9.432, 12.321], [9.646, 9.429, 8.053], [1.666, 3.479, 5.194], [8.897, 7.853, 10.064], [0.365, 2.667, 7.292], [0.23, 4.743, 11.876], [4.132, 5.011, 14.081], [6.63, 6.561, 6.924], [2.725, 1.775, 6.815], [2.504, 6.864, 6.521], [7.392, 6.573, 8.368], [2.608, 2.429, 11.424], [1.444, 1.303, 11.252], [7.102, 3.051, 12.876], [6.426, 0.661, 8.496], [5.738, 0.471, 9.937], [9.522, 4.072, 11.054], [10.016, 9.482, 6.485], [9.395, 3.806, 5.421], [9.637, 2.859, 9.954], [9.102, 5.279, 10.032], [4.951, 10.034, 12.324], [0.58, 0.2, 6.302], [6.638, 1.537, 12.284], [1.262, 1.297, 7.305], [8.175, 3.65, 7.734], [7.003, 2.709, 5.495], [7.048, 3.424, 9.951], [2.483, 3.396, 10.119], [0.353, 3.848, 6.145], [1.536, 0.612, 8.734], [5.041, 6.431, 7.212], [4.106, 1.831, 11.414], [3.737, 4.37, 6.375], [2.941, 4.848, 13.046], [5.783, 1.675, 5.804], [3.136, 2.977, 5.81], [8.508, 3.481, 12.159], [4.432, 2.27, 5.077], [2.385, 10.135, 13.388], [7.929, 3.869, 6.147], [3.263, 4.814, 10.005], [1.597, 0.023, 10.236], [6.676, 9.743, 7.761], [6.801, 7.912, 6.019], [5.627, 1.62, 7.438], [6.175, 0.134, 5.362], [4.855, 4.645, 9.832], [0.434, 5.36, 6.762], [0.163, 8.031, 6.069], [10.169, 8.482, 9.248], [0.366, 9.455, 10.353], [5.991, 4.093, 12.22], [3.38, 7.912, 12.789], [0.928, 6.899, 6.975], [2.892, 5.455, 8.552], [7.207, 5.324, 6.037], [5.386, 0.858, 11.474], [0.085, 5.746, 13.198], [3.087, 5.461, 11.509], [0.107, 7.321, 12.963], [10.074, 2.625, 18.544], [1.497, 0.09, 21.91], [10.241, 8.196, 23.92], [6.717, 6.23, 20.234], [6.786, 7.692, 17.641], [3.244, 1.507, 22.394], [10.448, 6.869, 16.205], [10.217, 1.283, 20.238], [6.746, 0.137, 23.865], [1.477, 1.646, 18.275], [10.242, 6.755, 22.397], [6.622, 6.528, 15.957], [2.937, 4.171, 19.747], [8.642, 5.472, 19.792], [4.993, 7.87, 22.107], [10.116, 9.471, 19.081], [1.518, 10.438, 19.497], [3.176, 3.776, 16.889], [4.994, 9.343, 23.495], [8.504, 5.342, 21.911], [3.243, 0.138, 23.867], [8.49, 7.868, 22.109], [3.404, 2.629, 18.607], [3.263, 1.263, 20.181], [5.051, 8.943, 17.74], [6.74, 8.196, 23.923], [4.993, 2.621, 22.103], [6.745, 5.386, 23.866], [4.994, 4.093, 23.494], [1.481, 5.584, 19.884], [6.9, 9.188, 19.488], [10.246, 5.387, 23.87], [3.244, 5.388, 23.868], [3.244, 8.198, 23.921], [8.505, 0.09, 21.911], [1.496, 5.34, 21.911], [10.246, 0.136, 23.868], [10.182, 8.659, 16.974], [1.812, 6.397, 18.142], [8.494, 2.619, 22.108], [3.281, 6.667, 20.308], [8.15, 8.907, 16.911], [0.207, 9.528, 15.341], [1.493, 7.868, 22.11], [4.856, 6.327, 18.037], [3.234, 7.907, 17.879], [3.242, 6.758, 22.396], [6.741, 6.757, 22.397], [1.494, 9.343, 23.496], [5.247, 3.568, 19.239], [8.223, 3.603, 19.211], [3.272, 9.3, 19.626], [4.998, 0.094, 21.91], [10.246, 2.946, 23.918], [8.494, 9.342, 23.496], [6.742, 2.947, 23.92], [1.496, 2.618, 22.107], [1.496, 4.092, 23.496], [8.478, 10.446, 19.751], [3.246, 2.946, 23.92], [1.684, 9.262, 17.703], [4.834, 5.414, 19.834], [6.743, 1.509, 22.395], [10.232, 6.654, 20.313], [8.47, 1.264, 18.129], [8.497, 4.092, 23.495], [5.07, 10.261, 19.544], [6.722, 1.217, 20.21], [6.739, 2.5, 18.433], [10.245, 1.505, 22.394], [4.995, 5.343, 21.909], [10.239, 3.762, 16.854], [8.29, 6.307, 18.04], [1.419, 5.298, 16.324], [9.53, 9.939, 12.778], [5.012, 1.239, 18.089], [1.592, 1.486, 15.268], [7.192, 3.111, 14.437], [4.96, 5.01, 16.127], [2.488, 3.264, 12.812], [0.049, 4.216, 19.615], [1.719, 8.141, 14.325], [8.405, 4.985, 16.029], [5.887, 7.106, 13.242], [2.974, 7.219, 15.984], [9.505, 5.168, 14.205], [6.634, 3.72, 16.871], [6.403, 0.502, 15.48]]}, "structure_after_r2SCAN": {"cell_angstrom": [10.5, 10.5, 29.0], "elements": "O O O O O Si Si O Si Si Si Si O O O O O O Si O O O Si O Si Si O Si Si O O O O O O Si O O O O Si O O O O Si Si Si O O O Si Si Si O O O O O O O Si O O O Si O O Si Si O O Hf O O O Hf Hf O O O O Hf O O Hf O O Hf O Hf O O O Hf O O O O O Hf Hf O O O O O O O Hf O O O O O O O Hf Hf Hf Hf O O O O O Hf O O Hf Hf O O Hf Hf O O Hf Hf O Hf Hf O O O Tb Rb O Rb O Tb O O Tb Tb Rb O O O Rb", "tags": "0001110111010010110000111011001110100011000101001010110000100111100011111221121121211121112222111222211222222112111211222111222222121121121112211111111111111111", "positions_angstrom": [[0.65, 7.372, 8.53], [7.923, 1.244, 8.759], [8.606, 9.774, 5.746], [1.588, 5.54, 13.82], [2.91, 9.745, 10.727], [8.089, 6.466, 9.796], [7.054, 9.508, 6.188], [6.894, 6.054, 10.827], [8.262, 2.786, 9.065], [6.207, 4.549, 10.726], [3.577, 5.791, 7.121], [3.347, 9.422, 12.323], [9.646, 9.429, 8.053], [1.666, 3.479, 5.194], [8.902, 7.844, 10.055], [0.365, 2.667, 7.292], [0.188, 4.773, 11.86], [4.127, 5.068, 13.838], [6.63, 6.561, 6.924], [2.725, 1.775, 6.815], [2.504, 6.864, 6.521], [7.392, 6.573, 8.368], [2.618, 2.423, 11.402], [1.435, 1.315, 11.244], [7.175, 2.96, 12.825], [6.426, 0.661, 8.496], [5.72, 0.461, 9.923], [9.544, 4.067, 11.002], [10.016, 9.482, 6.485], [9.395, 3.806, 5.421], [9.663, 2.861, 9.899], [9.118, 5.26, 9.964], [4.95, 9.986, 12.3], [0.58, 0.2, 6.302], [6.66, 1.472, 12.244], [1.262, 1.297, 7.305], [8.175, 3.65, 7.734], [7.003, 2.709, 5.495], [7.036, 3.416, 9.929], [2.547, 3.344, 10.06], [0.353, 3.848, 6.145], [1.536, 0.612, 8.734], [5.041, 6.431, 7.212], [4.114, 1.819, 11.463], [3.737, 4.37, 6.375], [2.853, 4.917, 12.933], [5.783, 1.675, 5.804], [3.136, 2.977, 5.81], [8.56, 3.411, 12.097], [4.432, 2.27, 5.077], [2.421, 10.183, 13.394], [7.929, 3.869, 6.147], [3.252, 4.802, 9.984], [1.591, 0.031, 10.242], [6.676, 9.743, 7.761], [6.801, 7.912, 6.019], [5.627, 1.62, 7.438], [6.175, 0.134, 5.362], [4.856, 4.685, 9.91], [0.434, 5.36, 6.762], [0.163, 8.031, 6.069], [10.174, 8.482, 9.251], [0.364, 9.458, 10.35], [6.072, 4.036, 12.241], [3.299, 7.902, 12.763], [0.928, 6.899, 6.975], [2.892, 5.455, 8.552], [7.207, 5.324, 6.037], [5.373, 0.82, 11.468], [0.031, 5.788, 13.172], [2.917, 5.521, 11.399], [0.02, 7.349, 12.89], [9.773, 2.525, 18.35], [1.226, 0.014, 21.704], [9.97, 8.12, 23.714], [6.469, 6.151, 20.016], [6.589, 7.582, 17.479], [2.973, 1.431, 22.187], [10.587, 7.166, 15.902], [9.934, 1.231, 20.041], [6.475, 0.061, 23.658], [1.191, 1.583, 18.065], [9.971, 6.679, 22.19], [6.384, 6.413, 15.805], [2.672, 4.099, 19.547], [8.384, 5.388, 19.578], [4.722, 7.794, 21.9], [9.866, 9.458, 18.852], [1.287, 10.391, 19.311], [2.809, 3.729, 16.692], [4.723, 9.267, 23.289], [8.234, 5.266, 21.704], [2.972, 0.062, 23.66], [8.219, 7.792, 21.902], [3.108, 2.565, 18.389], [2.959, 1.212, 19.972], [4.821, 8.866, 17.613], [6.469, 8.12, 23.717], [4.722, 2.545, 21.897], [6.474, 5.31, 23.659], [4.723, 4.017, 23.287], [1.2, 5.499, 19.675], [6.686, 9.096, 19.301], [9.975, 5.311, 23.664], [2.973, 5.312, 23.662], [2.973, 8.122, 23.714], [8.234, 0.014, 21.704], [1.225, 5.264, 21.705], [9.975, 0.06, 23.662], [9.965, 8.794, 16.746], [1.552, 6.274, 17.924], [8.223, 2.543, 21.902], [3.005, 6.606, 20.075], [7.888, 8.811, 16.661], [-0.008, 9.751, 15.172], [1.222, 7.792, 21.903], [4.656, 6.295, 17.931], [3.004, 7.802, 17.815], [2.971, 6.682, 22.189], [6.47, 6.681, 22.19], [1.223, 9.267, 23.289], [4.967, 3.47, 19.07], [7.919, 3.548, 18.91], [3.027, 9.24, 19.488], [4.727, 0.018, 21.704], [9.974, 2.87, 23.711], [8.223, 9.266, 23.289], [6.471, 2.871, 23.713], [1.225, 2.542, 21.9], [1.225, 4.016, 23.289], [8.212, 10.384, 19.561], [2.975, 2.87, 23.714], [1.492, 9.2, 17.529], [4.568, 5.311, 19.66], [6.472, 1.433, 22.188], [9.965, 6.578, 20.106], [8.171, 1.18, 17.914], [8.226, 4.016, 23.288], [4.827, 10.171, 19.347], [6.446, 1.132, 19.992], [6.418, 2.412, 18.207], [9.974, 1.429, 22.187], [4.724, 5.267, 21.703], [9.885, 3.655, 16.668], [8.111, 6.206, 17.804], [0.971, 5.182, 16.131], [9.276, 9.85, 12.696], [4.706, 1.152, 17.888], [1.305, 1.626, 15.002], [7.367, 2.968, 14.374], [4.516, 5.134, 15.99], [2.43, 3.317, 12.733], [-0.24, 4.14, 19.388], [1.619, 8.188, 14.372], [7.98, 4.679, 15.834], [5.845, 7.188, 13.204], [2.985, 7.12, 15.885], [9.555, 5.193, 14.285], [6.154, 3.575, 16.62], [6.115, 0.383, 15.372]]}, "notes_on_the_results": {"known_limit": "Where our DFT code holds a lanthanide's 4f shell in the core, it uses pslibrary's PAW files with an added f projector. That projector was set by agreement with VASP, so a repeat in VASP isn't wholly independent. "}, "run_times": ["melt and quench of 2 cells with the learned potential PET-MAD, 64 runs (160 atoms): 2,003 to 4,885 s each on 4 vCPUs (AMD EPYC, Intel Xeon).", "r²SCAN relaxation in our DFT code, 125 runs (160 atoms): 117 to 984 s each on 16 vCPUs (AMD EPYC, Intel Xeon).", "HSE06 single point in our DFT code, 4 runs (160 atoms): 508 to 634 s each on 16 vCPUs (AMD EPYC)."]}